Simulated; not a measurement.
{"formula": "CoIn2TeO8", "space_group": "Cmmm", "property": "plasma frequency and Fermi velocity", "method": {"name": "r²SCAN+U (U = 2.3 eV on Co)", "program": "The DFT code and BoltzTraP2 26.3.1", "known_error": "In our tests on 28 metals, its plasma frequencies missed the measured ones by 13% in the median and were mostly too high, most of all in the magnets Fe and FeSn, at 1.7 and 2.6 times the measured."}, "notes": ["BoltzTraP2 interpolated the bands from 896 irreducible k-points. The sums over the Fermi surface are at 300 K, without spin–orbit coupling. The plasma frequency is Drude's, unscreened. All electrons are taken to have one mean free path λ, which isn't calculated. Correlations that make electrons heavier are left out.", "These figures depend on the U, and this method can leave a real Mott insulator metallic.", "These are the figures of the magnetic order that is given, and can change much with that order.", "The remaining notes are on the crystal's structure and ground state.", "r²SCAN+U can choose the wrong magnetic order, or give one to a crystal that really has none."], "caution": "The crystal's structure or ground state is in some doubt; see the notes after the results.", "values": {"plasma_frequency_eV": 1.51, "rms_fermi_velocity_1e5_m_per_s": 2.27, "resistivity_times_mean_free_path_1e-16_ohm_m2": 54.5, "lowest_plasma_frequency_eV": 1.05, "highest_plasma_frequency_eV": 2.01, "resistivity_times_mean_free_path_along_best_axis_1e-16_ohm_m2": 39.1, "resistivity_times_mean_free_path_along_worst_axis_1e-16_ohm_m2": 78.0}, "structure": {"cell": {"a": 6.502, "b": 6.831, "c": 6.328}, "sites": [["Co", "2a", 0, 0, 0], ["In", "4l", 0, 0.5, 0.2456], ["Te", "2d", 0, 0, 0.5], ["O", "4g", 0.2763, 0, 0], ["O", "4h", 0.2918, 0, 0.5], ["O", "8n", 0, 0.1821, 0.2625]], "relaxed_in": "r²SCAN+U (U = 2.3 eV on Co)", "starting_structure": "a guess, made by putting other elements into a known structure and scaling its cell"}, "ground_state": {"method": "r²SCAN+U", "program": "dft", "energy_above_hull_meV_per_atom": 147, "magnetic_order": "antiferromagnetic", "kind_of_order_is_decided_in_this_method": false}, "notes_on_the_results": {"notes": ["The plasma frequency is 2.01 eV along a, 1.31 along c and 1.05 along b, with a root mean square of 1.51. On their own k-mesh, these sums have 0.20 states per eV and atom at the Fermi level.", "The resistivity times λ is 39.1 × 10⁻¹⁶ Ω m² along a, 60.0 along c and 78.0 along b, with a harmonic mean of 54.5.", "The remaining notes are on the crystal's structure and ground state.", "The magnetic order is undecided, since the lowest states are too close to rank with confidence.", "The crystal comes out as a metal with its U, which suits insulators: a U favours moments, and an order of charges or orbitals that would open a gap can be missed."]}, "run_times": {"this_property": ["r²SCAN+U single point with band energies, 8 runs (24 atoms, 336 k-points, spin-polarised): from 51 s (bands at 54 k-points) to 85 s (bands at 341 k-points) on 16 vCPUs (AMD EPYC), summing to 9.3 min.", "BoltzTraP2, band interpolation and Boltzmann transport, 4 runs (24 atoms, 12 bands): from 4 s (341 irreducible k-points) to 6 s (896 irreducible k-points) on 4 vCPUs, summing to 21 s.", "Together these used 2.5 vCPU-hours."]}}